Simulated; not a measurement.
{"formula": "BaRh2GaGe", "space_group": "I4mm", "property": "surface energy and work function", "of": {"face": "(1 0 3)", "terminations": ["Rh, with Ge at 0.58 Å beneath it as cut", "Rh, with Ga at 0.53 Å beneath it as cut"]}, "method": {"name": "r²SCAN on a slab", "program": "dft", "known_error": "In our r²SCAN tests, work functions were 0.2 eV too low on average and up to 0.7 (37 faces of 16 crystals), and five elements' mean surface energies within 21% of measurement; compounds' are untested."}, "notes": ["The surface stress is rough: in our test on one face of a metal, it went from 0.8 to 1.9 N/m with the mesh and the thickness.", "The cut breaks 16.2 Ba–Rh (3.54 to 3.61 Å), 5.4 Ba–Ga (3.49 Å), 5.4 Ba–Ge (3.48 Å), 5.4 Rh–Rh (3.04 Å), 2.7 Rh–Ga (2.46 Å) and 2.7 Rh–Ge (2.43 Å) bonds per nm², for the two new faces together.", "The slab's two sides differ, so its energy and stress are their means, and any pair of numbers is in the order of the terminations.", "The slab is bare and stoichiometric. A learned potential (PET-OMat) chose its cut and starting positions, from which r²SCAN relaxed it, with its middle held. A reconstruction may have been missed, and no other thickness was tried."], "structure": {"cell": {"a": 4.294, "c": 11.458}, "sites": [["Ba", "2a", 0, 0, 0], ["Rh", "4b", 0, 0.5, 0.2462], ["Ga", "2a", 0, 0, 0.3505], ["Ge", "2a", 0, 0, 0.6475]], "relaxed_in": "r²SCAN", "starting_structure": "a calculated one from the Open Quantum Materials Database", "slab": {"atoms": 25, "thickness_A": 14.3, "surface_cell": {"a": 4.29, "b": 8.88, "gamma": 104.0}}}, "values": {"mean_surface_energy_J_per_m2": 1.07, "work_function_eV": [3.53, 3.53], "mean_tensile_surface_stress_averaged_over_directions_N_per_m": 0.1, "outer_atoms_move_out_from_slab_middle_A": [{"Rh": -0.39}, {"Rh": -0.42}]}, "ground_state": {"method": "r²SCAN", "program": "dft", "energy_above_hull_meV_per_atom": 10, "magnetic_order": "none"}, "run_times": {"this_property": ["The learned potential PET-OMat, first guess at the structure, which DFT may not use (5 atoms): 9 s on 4 vCPUs (Intel Xeon).", "The learned potential PET-OMat, screening and relaxations of candidate slabs, 3 runs (at most 112 atoms): from 32 s (1 face) to 2.4 min (12 faces) on 16 vCPUs, summing to 3.8 min.", "r²SCAN relaxation in a fixed cell, 4 runs (cell with vacuum): from 44 s (30 atoms, 36 k-points, 4 steps) to 2.0 min (40 atoms, 30 k-points, 5 steps) on 16 vCPUs (AMD EPYC), summing to 4.5 min.", "r²SCAN single point, 6 runs: from 28 s (10 atoms, 972 k-points) to 2.0 min (40 atoms, 63 k-points, cell with vacuum) on 16 vCPUs (AMD EPYC), summing to 6.1 min.", "r²SCAN single point, 2 runs (5 atoms): 81 s (2,873 k-points) and 1.9 min (2,093 k-points) on 4 vCPUs (AMD EPYC).", "Together these used 4.1 vCPU-hours.", "These runs were for 4 cuts of its faces together."]}}